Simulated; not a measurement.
{"property": "how strain changes a hop's barrier", "host": "rock-salt TiN", "formula": "TiN", "defect": "O on a site of N paired with a vacancy of N", "symbol": "O_N–v_N", "method": "Plane-wave PAW DFT, in a supercell of 128 sites with 4×4×4 k-points, Methfessel–Paxton smearing of 0.2 eV and the defect's own symmetry, at 0 K and without vibrations, dispersion or spin–orbit coupling. The starts are the lowest form and the highest saddle of the lowest path for long-range travel that a search with elastic bands had found in r²SCAN, without strain and with an older build. That path keeps the vacancy within 4.3 Å of the guest. PBEsol relaxed the atoms to 0.005 eV/Å without strain, and to 0.01 at each strain of the series. The saddle, to twice those forces, came from a minimum-mode search on 2×2×2 k-points that tested its curvature and order once but not its ends, and was mostly followed by relaxations across that mode and our own Newton steps along it. r²SCAN and RPBE each moved the atoms again, without strain. Each method has its own lattice and elastic constants, and its cutoff's middle is 510 eV in PBEsol, 570 eV in r²SCAN and 510 eV in RPBE. Each relaxed cell was searched for lower electronic states of that symmetry. A strained one starts from the unstrained structure and magnetic order, so another form may come lower under strain. Dipoles come from the stress less the perfect supercell's, averaged over the defect's own symmetry.", "known_error": "This kind missed its check against measurements. The main methods missed five measured migration volumes, all small and four of them in metals, by 93% of their mean size on average, and one in its sign. PBEsol came within 15% on average of ten activation volumes of diffusion in Cu, Ag, Au and Al, but those are mostly the vacancy's formation. Five interstitials' anisotropies at rest in bcc metals came within 4% on average, though four were measured only as one range. No compound or saddle's anisotropy was checked. The k-mesh suits the barrier and the migration volume, in which its error mostly cancels, but is coarse for each state's own relaxation volume and dipole. ", "definitions": "Strain and stress are positive in tension. The conventional cell's a lies along x and its b in the plane of x and y, and tensors are listed as xx, yy, zz, yz, xz and xy. The elastic dipole is minus the formation energy's slope in the strain, with the atoms' chemical potentials fixed. The relaxation volume is that energy's slope in the pressure, where 1 Å³ is 6.24 meV/GPa. It's the crystal's change of volume at a fixed number of sites. An atom's listed neighbours are only its nearest, and may leave out bonds that are over about a tenth longer. So these volumes and the series leave out the new site that a vacancy's atom may take elsewhere, which its formation volume and enthalpy would include. The barrier is the saddle's energy over the lowest form's, which needn't lie beside it, and leaves out the defect's formation. The migration dipole is the saddle's less the mean over the lowest form's orientations, and a positive migration volume means that pressure raises the barrier. Under biaxial strain the crystal is a film on the named plane with a free face, and under uniaxial stress a bar along the named direction with free sides, both by linear elasticity. Slopes are for the printed orientation under each equivalent plane or direction. The series takes at each sign the one that lowers the energy most, as if the defect could turn, and does so for the form and the saddle separately, so it gives the easiest copy of this hop, which needn't be enough for long-range travel. The barrier's slopes hold only while a strain splits the lowest form's orientations by less than kT.", "notes": ["Another form lay within 0.15 eV of the lowest, and could fall below it under strain.", "At a biaxial strain of -2% in PBEsol, the saddle may have changed its form, as an atom moved 0.33 Å.", "At a biaxial strain of -1% in PBEsol, the saddle may have changed its form, as an atom moved 0.38 Å and its energy is 15 meV higher than the stresses account for."], "host_crystal": {"space_group": "Fm-3m", "a_b_c_Å": {"PBEsol": [4.204, 4.204, 4.204], "r²SCAN": [4.232, 4.232, 4.232], "RPBE": [4.274, 4.274, 4.274]}, "volume_per_atom_Å3": {"PBEsol": 9.29, "r²SCAN": 9.47, "RPBE": 9.76}, "bulk_modulus_GPa": {"PBEsol": 301, "r²SCAN": 296, "RPBE": 262}, "elastic_constants_in_PBEsol_GPa": {"C11": 644, "C12": 129, "C44": 173}}, "lowest_form": {"structure_in_PBEsol": {"point_group_within_0.04_Å": "mm2", "in_words": "One O has 6 Ti at 2.15 to 2.19 Å, and lies on a site of N, which in the perfect crystal has 6 neighbours at a mean 2.10 Å. A site of N, which in the perfect crystal has 6 neighbours at a mean 2.10 Å, is empty, with 6 Ti at 2.17 to 2.18 Å from its middle.", "nearest_atoms_Å": ["O -1.05 -1.05 0.00", "Ti -1.12 1.10 0.00", "Ti 1.10 -1.12 0.00", "Ti 1.05 1.05 -2.17", "Ti -1.05 -3.23 0.00", "Ti 1.05 1.05 2.17", "Ti -3.23 -1.05 0.00", "Ti -1.05 -1.05 -2.19", "Ti 1.06 3.23 0.00", "Ti -1.05 -1.05 2.19", "Ti 3.23 1.06 0.00"]}, "Bader_charges_and_volumes_in_PBEsol": "O -1.41 e and 10.5 Å³; the perfect host's N -1.73 e and 10.8 Å³; the perfect host's Ti +1.73 e and 7.8 Å³", "elastic_dipole_eV": {"PBEsol": [0.5, 0.5, 0.5, 0.0, 0.0, -0.2], "r²SCAN": [0.4, 0.4, 0.2, 0.0, 0.0, 0.0], "RPBE": [1.3, 1.3, 1.3, 0.0, 0.0, -0.2]}, "relaxation_volume_Å3": {"PBEsol": 0.3, "r²SCAN": 0.2, "RPBE": 0.8}}, "saddle": {"structure_in_PBEsol": {"point_group_within_0.04_Å": "1", "in_words": "One O has 5 Ti at 2.05 to 2.29 Å, and lies 0.24 Å from a site of N, which in the perfect crystal has 6 neighbours at a mean 2.10 Å. One N lies between the sites, with 3 Ti at 1.82 to 1.99 Å. A site of N, which in the perfect crystal has 6 neighbours at a mean 2.10 Å, is empty, with 1 Ti at 2.01 Å and 5 Ti at 2.19 to 2.26 Å from its middle. A site of N, which in the perfect crystal has 6 neighbours at a mean 2.10 Å, is empty, with 6 Ti at 2.07 to 2.28 Å from its middle.", "nearest_atoms_Å": ["O -0.83 -1.56 0.92", "N 0.16 0.15 -0.39", "Ti -0.87 0.82 0.95", "Ti 1.53 0.74 -1.47", "Ti -0.68 -1.37 -1.36", "Ti 1.34 -1.30 0.70", "Ti -0.72 -3.61 0.80", "Ti -0.72 -1.41 2.99", "Ti -2.91 -1.41 0.79", "Ti -0.71 2.88 -1.31", "Ti 1.40 2.90 0.79", "Ti 1.38 0.70 2.98", "Ti 3.58 0.71 0.79", "Ti -2.92 0.70 -1.31", "Ti -0.72 0.71 -3.53"]}, "Bader_charges_and_volumes_in_PBEsol": "O -1.35 e and 9.9 Å³; N -1.54 e and 11.3 Å³", "elastic_dipole_eV": {"PBEsol": [13.0, 7.0, 15.0, 1.2, -6.3, 0.6], "r²SCAN": [12.4, 7.0, 15.0, 1.2, -6.0, 0.6], "RPBE": [12.3, 8.7, 14.6, 1.1, -5.7, 0.5]}, "relaxation_volume_Å3": {"PBEsol": 6.2, "r²SCAN": 6.2, "RPBE": 7.3}}, "hop": {"largest_moves_between_its_ends": "N by (2.1, 0.0, 2.1) Å", "barrier_eV": {"PBEsol": 3.25, "r²SCAN": 3.32, "RPBE": 2.91}, "migration_dipole_eV": {"PBEsol": [12.5, 6.4, 14.5, 1.2, -6.3, 0.6], "r²SCAN": [12.1, 6.6, 14.7, 1.2, -6.0, 0.6], "RPBE": [11.0, 7.3, 13.3, 1.1, -5.7, 0.5]}, "migration_volume_Å3": {"PBEsol": 5.9, "r²SCAN": 6.0, "RPBE": 6.5}, "slopes_of_the_barrier": {"meV_per_%_of_biaxial_strain": {"(0 0 1)": {"PBEsol": -131, "r²SCAN": -123, "RPBE": -123}, "(0 1 0)": {"PBEsol": -244, "r²SCAN": -238, "RPBE": -210}, "(1 0 0)": {"PBEsol": -159, "r²SCAN": -160, "RPBE": -156}}, "meV_per_%_of_strain_under_uniaxial_stress": {"[1 0 0]": {"PBEsol": -90, "r²SCAN": -83, "RPBE": -72}, "[0 1 0]": {"PBEsol": -19, "r²SCAN": -18, "RPBE": -28}, "[0 0 1]": {"PBEsol": -113, "r²SCAN": -113, "RPBE": -99}}}, "classical_rates_with_an_assumed_prefactor_of_1e13_per_s": {"at_400_°C": {"log10_of_hops_per_s": {"PBEsol": -11.4, "r²SCAN": -11.9, "RPBE": -8.8}, "factor_at_1_GPa_of_pressure": {"PBEsol": 0.53, "r²SCAN": 0.52, "RPBE": 0.5}, "range_of_the_methods_in_decades": 3.1}}}, "agreement_of_the_methods": "Each of the defect's volumes and slopes has 3 methods. Of the 9 that aren't close to zero, they agree on every sign, and their range is a median 14% of the largest size.", "series_in_PBEsol": {"hydrostatic_pressure": {"volume_change_%": [-1.5, 0.0, 1.5], "pressure_GPa": [4.67, 0.0, -4.36], "lowest_form": {"mean_distance_from_O_to_its_6_nearest_Ti_Å": [2.158, 2.173, 2.188], "mean_distance_from_an_empty_site_of_N_to_its_neighbours_Å": [2.159, 2.177, 2.196]}, "saddle": {"mean_distance_from_O_to_its_5_nearest_Ti_Å": [2.129, 2.141, 2.153], "mean_distance_from_an_empty_site_of_N_to_its_neighbours_less_any_that_has_left_its_site_Å": [2.178, 2.194, 2.208]}, "barrier_eV": [3.423, 3.254, 3.089]}, "biaxial_strain_on_(0 0 1)_unless_another_is_named": {"strain_%": [-2.0, -1.0, 0.0, 1.0, 2.0], "stress_GPa": [-16.43, -7.69, 0.0, 6.76, 12.67], "volume_change_per_unit_strain": 1.6, "lowest_form": {"mean_distance_from_O_to_its_6_nearest_Ti_Å": [2.143, 2.158, 2.173, 2.189, 2.207], "mean_distance_from_an_empty_site_of_N_to_its_neighbours_Å": [2.137, 2.157, 2.177, 2.198, 2.218]}, "saddle": {"plane": ["(0 0 1)", "(0 0 1)", null, "(0 1 0)", "(0 1 0)"], "mean_distance_from_O_to_its_5_nearest_Ti_Å": [2.127, 2.133, 2.141, 2.167, 2.194], "mean_distance_from_an_empty_site_of_N_to_its_neighbours_less_any_that_has_left_its_site_Å": [2.162, 2.178, 2.194, 2.21, 2.226]}, "barrier_eV": [3.469, 3.389, 3.254, 2.999, 2.731]}, "uniaxial_stress_along_[1 0 0]_unless_another_is_named": {"strain_%": [-1.0, 0.0, 1.0], "stress_GPa": [-6.35, 0.0, 5.67], "volume_change_per_unit_strain": 0.67, "lowest_form": {"mean_distance_from_O_to_its_6_nearest_Ti_Å": [2.167, 2.173, 2.18], "mean_distance_from_an_empty_site_of_N_to_its_neighbours_Å": [2.169, 2.177, 2.186]}, "saddle": {"direction": ["[0 1 0]", null, "[0 0 1]"], "mean_distance_from_O_to_its_5_nearest_Ti_Å": [2.146, 2.141, 2.154], "mean_distance_from_an_empty_site_of_N_to_its_neighbours_less_any_that_has_left_its_site_Å": [2.186, 2.194, 2.2]}, "barrier_eV": [3.25, 3.254, 3.135]}}, "run_times": ["PBEsol relaxation and search for lower states of the perfect supercell, in the DFT code (128 atoms): 54 s on 32 vCPUs (AMD EPYC).", "PBEsol relaxation and search for lower states, in the DFT code (127 atoms): 324 s on 32 vCPUs (AMD EPYC).", "PBEsol relaxations and searches for lower states under strain of the perfect supercell, in the DFT code, 6 runs (128 atoms): 111 to 701 s each on 32 vCPUs (AMD EPYC).", "PBEsol relaxations and searches for lower states under strain, in the DFT code, 3 runs (127 atoms): 801 to 1,348 s each on 32 vCPUs (AMD EPYC).", "PBEsol saddle search, in the DFT code (127 atoms): 388 s on 32 vCPUs (AMD EPYC).", "PBEsol saddle search and search for lower states, in the DFT code (127 atoms): 868 s on 32 vCPUs (AMD EPYC).", "PBEsol saddle searches and searches for lower states under strain, in the DFT code, 3 runs (127 atoms): 1,306 to 6,402 s each on 32 vCPUs (AMD EPYC).", "r²SCAN relaxation and search for lower states of the perfect supercell, in the DFT code (128 atoms): 100 s on 32 vCPUs (AMD EPYC).", "r²SCAN relaxation and search for lower states, in the DFT code (127 atoms): 1,015 s on 32 vCPUs (Intel Xeon).", "r²SCAN saddle search and search for lower states, in the DFT code (127 atoms): 4,208 s on 32 vCPUs (AMD EPYC).", "RPBE relaxation and search for lower states of the perfect supercell, in the DFT code (128 atoms): 62 s on 32 vCPUs (AMD EPYC).", "RPBE relaxation and search for lower states, in the DFT code (127 atoms): 338 s on 32 vCPUs (Intel Xeon).", "RPBE saddle search and search for lower states, in the DFT code (127 atoms): 1,095 s on 32 vCPUs (AMD EPYC)."]}